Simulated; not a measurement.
{"subject": "A step of wet etching: the Al–N bond of Al(OH)₂(H₂O)–NH₂, attacked in water by H₃PO₄, with 3 further water molecules", "context": "The cluster is a free molecule that stands for one site of AlN, with no lattice to hold it. A metal starts with at most four neighbours here, fewer than it has in many solids, and so may react far more easily than its film. Its levels include its uptake of water, which is taken to be fast, so they aren't like for like with a nonmetal's. It can take up only the case's own few waters, which it shares with any second metal, so it may still have too few. The etchant is met in hot phosphoric acid. Clusters and etchants are crossed systematically, so this needn't be a workable etch, and one step's rate isn't a film's etch rate.", "cluster_smiles": "[OH][Al:1]([OH])(<-[OH2])[NH2:2]", "etchant_smiles": "[OH:3]P(O)(O)=O", "numbered_atoms": "1 is the centre, 2 leaves it, and 3 or an atom like it attacks. Protons on N, O, S and halogens are free to move, so the names are of the starting forms.", "total_charge": 0, "method": {"search": "A learned potential (OrbMol-v2), with a correction for the solvent that we fitted to DFT, searched at random for the complexes, intermediates and saddles, with protons passing directly or by way of the other molecules. It kept only paths on which the named etchant breaks the named bond, though a water may bind the centre too, and which leave the cluster's other bonds whole. So an attack by another of the molecules, on another bond or on a capping group may be faster. Most of that search ran on a quicker network that we taught to copy the potential, which then refined the lowest. A second search tried more of the waters on each metal, and other ways of sharing them and their protons, at the minima and saddles of the likelier paths, and a third did so again at those that then seemed to decide the barrier. DFT converged those that seemed clearly lower, and ωB97M-V chose among them. B3LYP-D4 binds each of a metal's ligands about 10 kJ/mol more weakly than ωB97M-V. That, and its liking for H₃O⁺, were then allowed for in choosing those forms, the paths and the side wells. All structures are closed shells, so no path by way of radicals, or of the solid's own electrons and holes, was searched.", "structures_and_vibrations": "B3LYP-D4 in PySCF, in a C-PCM continuum of water with SMD's radii (but at least 2 Å for metals), then converged the lowest candidates, followed each saddle downhill to both its ends by relaxations in short steps, and gave the vibrations, by differences of its forces. Its basis is def2-SVP on H to F, and def2-TZVP on heavier atoms without the main groups' f functions, with diffuse functions on N, chalcogens and halogens. Every structure, vibration and energy here is from DFT or beyond. ", "energies": "Final energies are single points by PySCF, in the def2-TZVPD basis with density fitting, in SMD's continuum of water at 25 °C, with SMD18's radii for Br and I and at least 2 Å for each metal. Elements past Kr have def2's scalar-relativistic core potentials, and there is no other relativity, no spin–orbit coupling and no counterpoise correction. The second continuum is C-PCM, with 1.2 times the van der Waals radii (1.32 Å for H, and at least 2.4 Å for metals) and no surface tensions. The values in a vacuum are on the same structures. There most ions with two or more negative charges don't bind their last electrons, which only the basis holds in. CCSD(T) is a composite estimate of its basis limit in a vacuum, with ωB97M-V's solvation energy added: Hartree–Fock in quadruple zeta, MP2's correlation extrapolated from triple and quadruple zeta (both by PySCF), and Psi4's DLPNO-CCSD(T) less its local MP2 in triple zeta, with its normal cut-offs, but for a tight one on pairs and looser ones on triples. The bases are jun-cc-pV(n+d)Z for H, B to F and Al to Cl, cc-pwCVnZ for the d block, and aug-cc-pwCVnZ less its highest diffuse shell for the heavier p block, with core potentials from Cu on. The d block's outer cores and the heavier p block's d shells are correlated, and other cores are frozen. On 14 small reactions of ours, the local approximation was 0.014 eV (0.6% of their mean size) from canonical CCSD(T) on average, and at most 0.04 eV (3%), and bound every complex a little too weakly.", "charges_and_bond_orders": "Charges, Wiberg's bond orders (both in intrinsic atomic orbitals) and frontier levels are ωB97M-V's in SMD. Atoms are numbered by their lines in that point's own structure, and angles are in degrees.", "free_energies": "A free energy adds to each method's energy the zero-point and thermal terms of a rigid rotor and harmonic oscillator, with Grimme's free-rotor entropy for soft modes, at 1 mol/L. Each state is the lowest arrangement that was found for it, with no symmetry number or entropy of conformers, so values are for one bond. Changes of conformer and of hydrogen bonds, the moves of protons away from an intermediate's centre or within the reactants' and products' complexes, and a metal's uptake of water are all taken to be fast.", "barriers_and_rates": "The barrier is the largest rise in free energy along the path, from the separate reactants, their complex, or any intermediate that is reached before that rise's top. B3LYP-D4, with estimated thermal terms, judges which minima off the path are so reached. But where such a minimum seemed deep enough to raise the barrier, and its way in lay within about 30 kJ/mol of that top, ωB97M-V at 25 °C settles it for all methods. Every method's barrier is along the path that is lowest by ωB97M-V, which needn't be its own lowest. Rates are Eyring's, with no tunnelling or recrossing. The continuum is that of pure water at 25 °C at every temperature, which is a rough stand-in for a hot or concentrated bath, and its own entropy is counted in the energy. Bringing molecules together costs a gas's entropy here, so a barrier from the separate reactants probably grows too fast with temperature, by roughly 15 kJ/mol in 100 K, and these rates give no reliable activation energy."}, "known_errors": "These calculations missed their check against measurements, in every method. On 31 measured rates of molecules in water, ωB97M-V's barriers are 13 kJ/mol (17%) off on average, which is over a hundredfold in rate. It orders 49 of 53 clearly different pairs of molecules' rates rightly, but its differences are about as far off as the measured ones are large. Against 19 etch rates of Si, Ge and their compounds, each taken as one site's barrier, it's 27 kJ/mol (30%) off, and orders only 16 of 21 clear pairs rightly, so it doesn't predict selectivities. Its 22 activation energies are 30 kJ/mol (51%) too low on average. No molecule tested an oxidation, fluoride's attack on Si, or any bond of Si or Ge but Si–O, and nothing tested HfO₂, ZrO₂, a low-k film or any III–V compound but AlN. For metals, ωB97M-V's barriers are 15 kJ/mol (29%) too low on average for eight exchanges on dissolved Al and Ga. Against nine etch rates of metals' oxides they are 44 (54%) too low, and order only 8 of 14 clear pairs rightly. In our own tests, three new searches in place of the one, with an earlier and less thorough way of following them up, moved 102 barriers by 4 kJ/mol (6%) on average, 13 of them by over 10, and by at most 26. Converging and vibrating the structures again in a triple-zeta basis on every atom moved 21 smaller cases' barriers by 1.2 kJ/mol (1.4%) on average, and by at most 4. The forces leave out the grid's response. Adding it, on a finer grid, moved 34 structures' free energies by 0.3 kJ/mol on average (0.4% of a typical barrier), and by at most 3.", "separate_reactants": {"about": "The zero of every level is the cluster alone at 1 mol/L, and the etchant together with its waters at 1 mol/L, each in the continuum. The cluster's form has NH₃(Al) and OH(Al) in place of the named form's NH₂(Al) and OH₂(Al), since none was found that is clearly lower by ωB97M-V. Its metal has taken up no more water there, so the other levels include any that it then binds.", "cluster": {"centre": "Al2", "centre's_charge": 1.56, "centre's_neighbours": [{"atoms": "Al2–N1", "group": "NH₃, which leaves", "length_ang": 1.962, "bond_order": 0.38, "charge": -0.83, "hydrogen_bonds_accepted": 0}, {"atoms": "Al2–O3", "group": "OH", "length_ang": 1.749, "bond_order": 0.64, "charge": -1.0, "hydrogen_bonds_accepted": 0, "angle_from_the_leaving_atom": 107}, {"atoms": "Al2–O4", "group": "OH", "length_ang": 1.744, "bond_order": 0.64, "charge": -1.0, "hydrogen_bonds_accepted": 0, "angle_from_the_leaving_atom": 100}, {"atoms": "Al2–O5", "group": "OH", "length_ang": 1.749, "bond_order": 0.64, "charge": -1.0, "hydrogen_bonds_accepted": 0, "angle_from_the_leaving_atom": 106}], "highest_filled_eV": -10.86, "lowest_empty_eV": 0.547}, "etchant_with_its_waters": {"molecules": "H₃PO₄ + 3 H₂O", "highest_filled_eV": -11.023, "imaginary_modes_counted_as_real_per_cm": ["14i"]}}, "mechanism": "binding first: the metal takes a new group, beside its waters or in place of one, and the bond breaks afterwards", "lowest_path_found": [{"point": "the reactants' complex", "molecules": "AlH₉NO₄⁺ + H₂PO₄⁻ + 2 H₂O", "free_energy_at_25_C_kJ_per_mol": {"ωB97M-V": -13.2, "PBE0-D3(BJ)": -18.7, "r²SCAN-D4": -26.9, "LC-ωPBE-D3(BJ)": -13.9, "ωB97M-V in C-PCM": -17.1}, "energy_without_thermal_terms_by_ωB97M-V_kJ_per_mol": -93.9, "centre": "Al2", "centre's_charge": 1.51, "centre's_neighbours": [{"atoms": "Al2–N5", "group": "NH₃, which leaves", "length_ang": 2.032, "bond_order": 0.36, "charge": -0.8, "hydrogen_bonds_accepted": 0}, {"atoms": "Al2–O1", "group": "OH", "length_ang": 1.788, "bond_order": 0.55, "charge": -0.91, "hydrogen_bonds_accepted": 1, "angle_from_the_leaving_atom": 94}, {"atoms": "Al2–O3", "group": "OH₂", "length_ang": 1.864, "bond_order": 0.41, "charge": -0.76, "hydrogen_bonds_accepted": 0, "angle_from_the_leaving_atom": 87}, {"atoms": "Al2–O4", "group": "OH₂", "length_ang": 1.968, "bond_order": 0.35, "charge": -0.72, "hydrogen_bonds_accepted": 0, "angle_from_the_leaving_atom": 174}, {"atoms": "Al2–O12", "group": "OH", "length_ang": 1.761, "bond_order": 0.64, "charge": -0.99, "hydrogen_bonds_accepted": 0, "angle_from_the_leaving_atom": 90}]}, {"point": "saddle 1", "what": "Between the two ends of its descents, Al2–O8 forms.", "unstable_mode_per_cm": "93i", "that_mode_mostly_changes": ["Al2–O8"], "free_energy_at_25_C_kJ_per_mol": {"ωB97M-V": 16.4, "PBE0-D3(BJ)": 8.7, "r²SCAN-D4": 3.9, "LC-ωPBE-D3(BJ)": 14.8, "ωB97M-V in C-PCM": 11.6}, "energy_without_thermal_terms_by_ωB97M-V_kJ_per_mol": -58.1, "centre": "Al2", "centre's_charge": 1.56, "centre's_neighbours": [{"atoms": "Al2–N5", "group": "NH₃, which leaves", "length_ang": 1.956, "bond_order": 0.42, "charge": -0.82, "hydrogen_bonds_accepted": 0}, {"atoms": "Al2–O1", "group": "OH₂", "length_ang": 1.815, "bond_order": 0.46, "charge": -0.77, "hydrogen_bonds_accepted": 0, "angle_from_the_leaving_atom": 98}, {"atoms": "Al2–O3", "group": "OH", "length_ang": 1.747, "bond_order": 0.62, "charge": -0.93, "hydrogen_bonds_accepted": 1, "angle_from_the_leaving_atom": 104}, {"atoms": "Al2–O4", "group": "OH", "length_ang": 1.747, "bond_order": 0.62, "charge": -0.93, "hydrogen_bonds_accepted": 1, "angle_from_the_leaving_atom": 105}, {"atoms": "Al2–O8", "group": "O(P)", "length_ang": 2.772, "bond_order": 0.12, "charge": -1.01, "hydrogen_bonds_accepted": 2, "angle_from_the_leaving_atom": 176}]}, {"point": "intermediate 1", "what": "an intermediate with the bond whole, and a new group other than water on the metal", "molecules": "AlH₁₁PNO₈ + 2 H₂O", "free_energy_at_25_C_kJ_per_mol": {"ωB97M-V": -42.8, "PBE0-D3(BJ)": -39.1, "r²SCAN-D4": -49.7, "LC-ωPBE-D3(BJ)": -42.1, "ωB97M-V in C-PCM": -43.4}, "energy_without_thermal_terms_by_ωB97M-V_kJ_per_mol": -125.0, "centre": "Al2", "centre's_charge": 1.45, "centre's_neighbours": [{"atoms": "Al2–N5", "group": "NH₃, which leaves", "length_ang": 2.02, "bond_order": 0.35, "charge": -0.81, "hydrogen_bonds_accepted": 0}, {"atoms": "Al2–O1", "group": "OH₂", "length_ang": 1.993, "bond_order": 0.34, "charge": -0.71, "hydrogen_bonds_accepted": 0, "angle_from_the_leaving_atom": 177}, {"atoms": "Al2–O3", "group": "OH₂", "length_ang": 1.964, "bond_order": 0.34, "charge": -0.72, "hydrogen_bonds_accepted": 0, "angle_from_the_leaving_atom": 91}, {"atoms": "Al2–O4", "group": "OH₂", "length_ang": 1.989, "bond_order": 0.33, "charge": -0.72, "hydrogen_bonds_accepted": 0, "angle_from_the_leaving_atom": 88}, {"atoms": "Al2–O8", "group": "O(P)", "length_ang": 1.848, "bond_order": 0.46, "charge": -1.03, "hydrogen_bonds_accepted": 0, "angle_from_the_leaving_atom": 89}, {"atoms": "Al2–O12", "group": "OH", "length_ang": 1.806, "bond_order": 0.56, "charge": -1.02, "hydrogen_bonds_accepted": 0, "angle_from_the_leaving_atom": 90}]}, {"point": "saddle 2", "what": "Between the two ends of its descents, Al2–N5 breaks and H26 moves from O12 to N5.", "unstable_mode_per_cm": "193i", "that_mode_mostly_changes": ["N5–H26", "Al2–N5"], "free_energy_at_25_C_kJ_per_mol": {"ωB97M-V": 0.6, "PBE0-D3(BJ)": -4.4, "r²SCAN-D4": -8.4, "LC-ωPBE-D3(BJ)": 2.6, "ωB97M-V in C-PCM": -16.9}, "energy_without_thermal_terms_by_ωB97M-V_kJ_per_mol": -61.4, "centre": "Al2", "centre's_charge": 1.53, "centre's_neighbours": [{"atoms": "Al2–N5", "group": "NH₃, which leaves", "length_ang": 2.905, "bond_order": 0.12, "charge": -0.84, "hydrogen_bonds_accepted": 1}, {"atoms": "Al2–O1", "group": "OH", "length_ang": 1.755, "bond_order": 0.59, "charge": -0.93, "hydrogen_bonds_accepted": 1, "angle_from_the_leaving_atom": 83}, {"atoms": "Al2–O3", "group": "OH", "length_ang": 1.741, "bond_order": 0.62, "charge": -0.94, "hydrogen_bonds_accepted": 1, "angle_from_the_leaving_atom": 84}, {"atoms": "Al2–O8", "group": "O(P)", "length_ang": 1.784, "bond_order": 0.51, "charge": -1.01, "hydrogen_bonds_accepted": 0, "angle_from_the_leaving_atom": 167}, {"atoms": "Al2–O12", "group": "OH₂", "length_ang": 1.822, "bond_order": 0.43, "charge": -0.75, "hydrogen_bonds_accepted": 0, "angle_from_the_leaving_atom": 68}], "other_changing_bonds": [{"atoms": "N5–H26", "length_ang": 2.048, "bond_order": 0.05}]}, {"point": "the products' complex", "molecules": "AlH₅PO₇⁻ + NH₄⁺ + 3 H₂O", "free_energy_at_25_C_kJ_per_mol": {"ωB97M-V": -39.9, "PBE0-D3(BJ)": -51.1, "r²SCAN-D4": -53.5, "LC-ωPBE-D3(BJ)": -43.2, "ωB97M-V in C-PCM": -46.3}, "energy_without_thermal_terms_by_ωB97M-V_kJ_per_mol": -111.1, "centre": "Al2", "centre's_charge": 1.55, "centre's_neighbours": [{"atoms": "Al2–N5", "group": "NH₄, which leaves", "length_ang": 3.719, "bond_order": 0, "charge": -0.62, "hydrogen_bonds_accepted": 0}, {"atoms": "Al2–O1", "group": "OH", "length_ang": 1.735, "bond_order": 0.67, "charge": -0.99, "hydrogen_bonds_accepted": 0}, {"atoms": "Al2–O3", "group": "OH₂", "length_ang": 1.833, "bond_order": 0.43, "charge": -0.77, "hydrogen_bonds_accepted": 0}, {"atoms": "Al2–O4", "group": "OH", "length_ang": 1.752, "bond_order": 0.6, "charge": -0.95, "hydrogen_bonds_accepted": 1}, {"atoms": "Al2–O6", "group": "O(P)", "length_ang": 1.755, "bond_order": 0.55, "charge": -1.03, "hydrogen_bonds_accepted": 0}]}], "barrier": {"at_25_C_kJ_per_mol": {"ωB97M-V": 43.4, "PBE0-D3(BJ)": 34.6, "r²SCAN-D4": 41.3, "LC-ωPBE-D3(BJ)": 44.7, "ωB97M-V in C-PCM": 28.7}, "range_over_the_methods_kJ_per_mol": 16.0, "that_range_as_percent_of_ωB97M-V's_barrier": 37, "by_ωB97M-V_it_runs": "from intermediate 1 to saddle 2", "its_parts_by_ωB97M-V_kJ_per_mol": {"energy_in_a_vacuum": 41.9, "the_continuum": 21.7, "zero_point_energy": -14.8, "thermal_enthalpy": 1.8, "minus_T_times_entropy": -7.2}, "the_same_rise_by_the_structures'_B3LYP-D4_kJ_per_mol": 35.5}, "rates": [{"celsius": 25, "barrier_by_ωB97M-V_kJ_per_mol": 43.4, "log10_of_the_rate_per_second_with_1_mol_per_L_of_etchant": {"ωB97M-V": 5.2, "PBE0-D3(BJ)": 6.7, "r²SCAN-D4": 5.6, "LC-ωPBE-D3(BJ)": 5.0, "ωB97M-V in C-PCM": 7.8}}, {"celsius": 80, "barrier_by_ωB97M-V_kJ_per_mol": 42.6, "log10_of_the_rate_per_second_with_1_mol_per_L_of_etchant": {"ωB97M-V": 6.6, "PBE0-D3(BJ)": 7.9, "r²SCAN-D4": 6.9, "LC-ωPBE-D3(BJ)": 6.4, "ωB97M-V in C-PCM": 8.6}}, {"celsius": 160, "barrier_by_ωB97M-V_kJ_per_mol": 46.9, "log10_of_the_rate_per_second_with_1_mol_per_L_of_etchant": {"ωB97M-V": 7.3, "PBE0-D3(BJ)": 8.2, "r²SCAN-D4": 8.2, "LC-ωPBE-D3(BJ)": 7.5, "ωB97M-V in C-PCM": 7.9}}], "another_path": {"mechanism": "binding first: the metal takes a new group, beside its waters or in place of one, and the bond breaks afterwards", "points": ["the reactants' complex", {"point": "saddle 3", "what": "Between the two ends of its descents, Al2–O8 forms and H20 moves from O6 to O12.", "unstable_mode_per_cm": "34i", "that_mode_mostly_changes": ["Al2–O8"], "free_energy_at_25_C_kJ_per_mol": {"ωB97M-V": 7.7, "PBE0-D3(BJ)": 0.0, "r²SCAN-D4": -6.2, "LC-ωPBE-D3(BJ)": 5.4, "ωB97M-V in C-PCM": -2.2}, "energy_without_thermal_terms_by_ωB97M-V_kJ_per_mol": -56.2, "centre": "Al2", "centre's_charge": 1.51, "centre's_neighbours": [{"atoms": "Al2–N5", "group": "NH₃, which leaves", "length_ang": 1.987, "bond_order": 0.38, "charge": -0.81, "hydrogen_bonds_accepted": 0}, {"atoms": "Al2–O1", "group": "OH", "length_ang": 1.747, "bond_order": 0.65, "charge": -0.99, "hydrogen_bonds_accepted": 0, "angle_from_the_leaving_atom": 96}, {"atoms": "Al2–O3", "group": "OH", "length_ang": 1.768, "bond_order": 0.57, "charge": -0.94, "hydrogen_bonds_accepted": 1, "angle_from_the_leaving_atom": 97}, {"atoms": "Al2–O8", "group": "OH(P)", "length_ang": 2.408, "bond_order": 0.18, "charge": -0.83, "hydrogen_bonds_accepted": 0, "angle_from_the_leaving_atom": 178}, {"atoms": "Al2–O12", "group": "OH", "length_ang": 1.785, "bond_order": 0.53, "charge": -0.89, "hydrogen_bonds_accepted": 1, "angle_from_the_leaving_atom": 98}], "other_changing_bonds": [{"atoms": "O6–H20", "length_ang": 1.071, "bond_order": 0.57}, {"atoms": "O12–H20", "length_ang": 1.401, "bond_order": 0.25}]}, {"point": "intermediate 2", "what": "an intermediate with the bond whole, and a new group other than water on the metal", "molecules": "AlH₁₁PNO₈ + 2 H₂O", "free_energy_at_25_C_kJ_per_mol": {"ωB97M-V": 1.0, "PBE0-D3(BJ)": 1.2, "r²SCAN-D4": -10.6, "LC-ωPBE-D3(BJ)": 0.0, "ωB97M-V in C-PCM": 6.5}, "energy_without_thermal_terms_by_ωB97M-V_kJ_per_mol": -77.7, "centre": "Al2", "centre's_charge": 1.48, "centre's_neighbours": [{"atoms": "Al2–N5", "group": "NH₃, which leaves", "length_ang": 2.014, "bond_order": 0.37, "charge": -0.8, "hydrogen_bonds_accepted": 0}, {"atoms": "Al2–O1", "group": "OH₂", "length_ang": 1.946, "bond_order": 0.36, "charge": -0.72, "hydrogen_bonds_accepted": 0, "angle_from_the_leaving_atom": 90}, {"atoms": "Al2–O3", "group": "OH", "length_ang": 1.792, "bond_order": 0.57, "charge": -1.01, "hydrogen_bonds_accepted": 0, "angle_from_the_leaving_atom": 96}, {"atoms": "Al2–O4", "group": "OH₂", "length_ang": 1.945, "bond_order": 0.36, "charge": -0.72, "hydrogen_bonds_accepted": 0, "angle_from_the_leaving_atom": 91}, {"atoms": "Al2–O6", "group": "OH(P)", "length_ang": 1.994, "bond_order": 0.33, "charge": -0.81, "hydrogen_bonds_accepted": 0, "angle_from_the_leaving_atom": 175}, {"atoms": "Al2–O13", "group": "OH₂", "length_ang": 1.935, "bond_order": 0.36, "charge": -0.74, "hydrogen_bonds_accepted": 0, "angle_from_the_leaving_atom": 88}]}, {"point": "saddle 4", "what": "Between the two ends of its descents, H20 moves from O6 to O11 and H23 moves from O11 to O12.", "unstable_mode_per_cm": "798i", "that_mode_mostly_changes": ["O11–H20", "O6–H20"], "free_energy_at_25_C_kJ_per_mol": {"ωB97M-V": 22.2, "PBE0-D3(BJ)": 20.6, "r²SCAN-D4": 5.6, "LC-ωPBE-D3(BJ)": 20.0, "ωB97M-V in C-PCM": 18.9}, "energy_without_thermal_terms_by_ωB97M-V_kJ_per_mol": -49.2, "centre": "Al2", "centre's_charge": 1.44, "centre's_neighbours": [{"atoms": "Al2–N5", "group": "NH₃, which leaves", "length_ang": 2.025, "bond_order": 0.36, "charge": -0.8, "hydrogen_bonds_accepted": 0}, {"atoms": "Al2–O1", "group": "OH", "length_ang": 1.821, "bond_order": 0.53, "charge": -0.95, "hydrogen_bonds_accepted": 1, "angle_from_the_leaving_atom": 97}, {"atoms": "Al2–O3", "group": "OH₂", "length_ang": 1.959, "bond_order": 0.35, "charge": -0.73, "hydrogen_bonds_accepted": 0, "angle_from_the_leaving_atom": 90}, {"atoms": "Al2–O4", "group": "OH₂", "length_ang": 2.012, "bond_order": 0.32, "charge": -0.7, "hydrogen_bonds_accepted": 0, "angle_from_the_leaving_atom": 170}, {"atoms": "Al2–O6", "group": "OH(P)", "length_ang": 2.016, "bond_order": 0.34, "charge": -0.9, "hydrogen_bonds_accepted": 0, "angle_from_the_leaving_atom": 86}, {"atoms": "Al2–O12", "group": "OH", "length_ang": 1.851, "bond_order": 0.49, "charge": -0.91, "hydrogen_bonds_accepted": 1, "angle_from_the_leaving_atom": 90}], "other_changing_bonds": [{"atoms": "O6–H20", "length_ang": 1.195, "bond_order": 0.42}, {"atoms": "O11–H20", "length_ang": 1.224, "bond_order": 0.4}, {"atoms": "O11–H23", "length_ang": 1.053, "bond_order": 0.61}, {"atoms": "O12–H23", "length_ang": 1.473, "bond_order": 0.22}]}, "intermediate 1", "saddle 2", "the products' complex"], "barrier_at_25_C_kJ_per_mol": {"ωB97M-V": 43.4, "PBE0-D3(BJ)": 39.3, "r²SCAN-D4": 41.3, "LC-ωPBE-D3(BJ)": 44.7, "ωB97M-V in C-PCM": 36.0}}, "net_reaction": {"about": "That bond's reaction with the neutral reagent, between separate molecules in the continuum with no explicit water, each at 1 mol/L but for water, which is pure. The form of [NH2][Al]([OH])([OH])<-[OH2] that is used has NH₃(Al) and OH(Al) in place of the named form's NH₂(Al) and OH₂(Al), since none was found that is clearly lower by ωB97M-V. Against eight measured equilibria, ωB97M-V's net reactions are 28 kJ/mol (109%) too favourable for the four in which HF replaces a borate's OH, and 6 (47%) off on average for the rest.", "smiles": "O=P(O)(O)O + [NH2][Al]([OH])([OH])<-[OH2] >> N + O=P(O)(O)[O][Al]([OH])([OH])<-[OH2]", "free_energy_at_25_C_kJ_per_mol": {"ωB97M-V": -12.4, "PBE0-D3(BJ)": -11.6, "r²SCAN-D4": -13.1, "LC-ωPBE-D3(BJ)": -10.0, "CCSD(T)": -13.6, "ωB97M-V in C-PCM": -18.1}, "energy_without_thermal_terms_by_ωB97M-V_kJ_per_mol": -22.2}, "other_saddles_or_held_points": {"about": "These are the structures' own B3LYP-D4 energies, with no thermal terms, above the reactants' complex. None is on the paths above.", "list": [{"between": ["intermediate 1", "an intermediate with the bond whole, and a new group other than water on the metal"], "is_a_saddle": true, "energy_kJ_per_mol": 10.5, "changing_bonds_ang": ["Al–O 2.38"]}, {"between": ["intermediate 2", "an intermediate with the bond whole, and a new group other than water on the metal"], "is_a_saddle": true, "energy_kJ_per_mol": 49.1, "changing_bonds_ang": ["Al–O 2.94"]}]}, "starts_in_the_search": 10190, "series": ["Al(OH)₂(H₂O) bound to an element of group V, in which what changes is the group that leaves", "M(OH)₂(H₂O)–NH₂, in which what changes is the element M", "Al(OH)₂(H₂O)–NH₂ with each etchant"], "structures_ang": {"the separate cluster": ["N 0.044 1.332 0.649", "Al 0.070 -0.486 -0.088", "O 0.920 -0.395 -1.613", "O 0.984 -1.314 1.146", "O -1.597 -1.011 -0.168", "H -0.471 1.987 0.052", "H -0.399 1.371 1.574", "H 0.423 -0.130 -2.399", "H 1.140 -2.263 1.052", "H 0.987 1.721 0.762", "H -2.101 -0.812 -0.968"], "the reactants' complex": ["O 1.329 -1.498 0.231", "Al -0.396 -1.692 -0.197", "O -1.490 -0.262 0.284", "O -0.068 -0.746 -1.891", "N -0.875 -2.529 1.592", "O 1.022 2.528 0.842", "P 1.670 1.984 -0.398", "O 0.753 1.699 -1.574", "O 2.556 0.707 -0.103", "O 2.767 3.079 -0.827", "O -1.923 1.782 -1.321", "O -1.071 -3.094 -1.020", "O -0.591 1.020 2.342", "H 1.642 -1.882 1.061", "H -1.719 0.473 -0.366", "H 0.487 -1.217 -2.533", "H 0.300 0.194 -1.818", "H -1.877 -2.728 1.657", "H -0.643 -1.945 2.401", "H -1.213 1.603 2.803", "H -1.228 0.218 1.141", "H 2.042 -0.181 0.024", "H -0.952 1.944 -1.435", "H -2.255 2.537 -0.812", "H -1.101 -3.078 -1.985", "H 3.213 2.885 -1.668", "H -0.397 -3.424 1.735", "H 0.020 1.623 1.833"], "saddle 1": ["O -0.486 -1.455 -0.739", "Al -0.703 0.324 -1.019", "O 0.760 1.279 -1.072", "O -2.081 0.927 -0.131", "N -1.281 0.245 -2.886", "O 1.042 2.587 1.209", "P 0.180 1.655 2.190", "O 0.229 0.256 1.591", "O -1.334 2.162 2.064", "O 0.641 1.875 3.590", "O 2.632 -0.880 1.117", "O 1.912 -2.291 -1.048", "O -1.081 -2.024 1.720", "H 0.447 -1.850 -0.906", "H 0.998 1.720 -1.899", "H -1.753 1.769 1.237", "H -2.822 1.305 -0.625", "H -0.573 -0.182 -3.494", "H -1.478 1.173 -3.279", "H 1.019 2.210 0.278", "H -2.137 -0.309 -3.005", "H -0.788 -1.793 0.171", "H 3.253 -0.162 0.923", "H 1.767 -0.426 1.307", "H 2.291 -1.817 -0.256", "H 2.037 -3.237 -0.873", "H -2.022 -1.924 1.932", "H -0.668 -1.137 1.903"], "intermediate 1": ["O 1.471 0.455 -1.055", "Al 0.247 -0.997 -0.450", "O 1.495 -1.477 0.989", "O -1.082 -0.454 -1.827", "N -1.068 -2.397 0.176", "O 0.219 2.482 0.005", "P -0.486 1.694 1.110", "O -0.532 0.200 0.724", "O -2.030 2.186 1.174", "O 0.043 1.914 2.504", "O 1.895 0.081 3.065", "O 1.003 -2.192 -1.573", "O -1.217 2.151 -2.263", "H 1.122 1.351 -0.755", "H 2.341 -1.869 0.723", "H -1.190 0.527 -2.022", "H -0.926 -0.890 -2.679", "H -1.209 -3.138 -0.516", "H -0.760 -2.859 1.035", "H -2.096 2.544 -2.157", "H 1.662 -0.882 1.786", "H -2.483 2.133 0.316", "H 1.201 0.789 2.931", "H 1.651 -0.369 3.888", "H 1.797 -1.908 -2.042", "H 1.629 0.511 -2.010", "H -1.991 -2.002 0.376", "H -0.707 2.416 -1.452"], "saddle 2": ["O -1.859 -0.016 -0.147", "Al -0.215 -0.269 -0.707", "O 0.174 -1.745 -1.543", "O 1.971 2.347 2.615", "N -1.333 0.536 -3.265", "O 0.480 -2.332 2.453", "P 0.206 -0.789 2.282", "O 0.637 -0.385 0.856", "O 0.894 -0.045 3.372", "O -1.367 -0.583 2.348", "O 1.110 3.144 0.183", "O 0.619 1.209 -1.371", "O -0.046 -3.716 0.308", "H -2.617 -0.313 -0.668", "H -0.165 -1.919 -2.431", "H 1.596 1.475 2.900", "H 2.932 2.220 2.619", "H -0.846 0.297 -4.133", "H -1.858 1.394 -3.456", "H -2.036 -0.194 -3.125", "H 1.443 2.828 1.069", "H 0.828 2.022 -0.758", "H -1.761 -0.386 1.436", "H -0.960 -4.039 0.297", "H 1.796 3.739 -0.156", "H 0.125 1.475 -2.176", "H 0.242 -2.894 1.637", "H 0.009 -3.059 -0.438"], "the products' complex": ["O 1.428 -2.379 -1.197", "Al 0.103 -1.343 -0.770", "O -0.101 -1.397 1.051", "O -1.474 -1.663 -1.464", "N -2.996 0.630 -1.350", "O 0.531 0.298 -1.222", "P 0.448 1.768 -0.708", "O 0.682 2.662 -2.037", "O -0.941 2.061 -0.169", "O 1.595 2.106 0.203", "O 2.100 -1.396 2.399", "O 3.456 0.296 0.817", "O -1.675 0.496 1.891", "H 1.320 -3.335 -1.107", "H -0.720 -0.701 1.457", "H -1.897 -2.516 -1.302", "H -2.536 -0.314 -1.441", "H -3.810 0.568 -0.730", "H -3.299 0.968 -2.268", "H -2.281 1.282 -0.938", "H -0.026 2.573 -2.696", "H 2.674 -0.792 1.851", "H 0.751 -1.426 1.610", "H 2.535 -2.262 2.372", "H 4.175 0.783 1.247", "H 2.780 0.988 0.571", "H -1.401 0.884 2.735", "H -1.419 1.161 1.194"], "saddle 3": ["O 0.985 1.147 -2.192", "Al -0.229 -0.041 -1.784", "O 0.228 -1.647 -1.205", "O -1.508 -2.480 0.656", "N -0.632 -0.577 -3.654", "O -2.105 1.209 1.011", "P -0.772 0.809 1.705", "O 0.223 0.663 0.474", "O -0.927 -0.619 2.347", "O -0.313 1.768 2.743", "O 2.645 0.192 1.118", "O -1.862 0.527 -1.342", "O 2.338 1.555 3.435", "H -2.412 -2.385 0.321", "H 3.271 0.652 0.536", "H -1.198 -1.362 1.696", "H -0.912 -2.216 -0.103", "H -1.324 -1.332 -3.714", "H 0.206 -0.917 -4.136", "H -2.109 0.929 -0.023", "H -0.998 0.196 -4.219", "H 1.353 1.678 -1.475", "H 1.209 0.464 0.708", "H 2.684 0.671 1.989", "H 1.010 -1.688 -0.637", "H -2.636 0.135 -1.771", "H 2.417 1.013 4.236", "H 1.367 1.654 3.283"], "intermediate 2": ["O 1.354 1.575 0.262", "Al 0.938 -0.232 -0.331", "O 1.959 -1.038 0.902", "O 0.350 -1.949 -1.027", "N 2.378 -0.119 -1.734", "O -0.586 -0.250 0.955", "P -2.152 0.402 1.095", "O -2.226 1.246 -0.170", "O -3.064 -0.805 1.104", "O -2.115 1.195 2.382", "O 0.320 2.318 2.540", "O -2.170 -2.538 -0.735", "O -0.282 0.582 -1.592", "H 0.960 1.884 1.147", "H 2.561 -0.464 1.392", "H -0.635 -2.183 -0.929", "H 0.851 -2.713 -0.698", "H 2.752 -1.045 -1.960", "H 2.078 0.296 -2.621", "H 3.175 0.437 -1.411", "H 0.235 3.280 2.620", "H -2.678 -2.398 -1.549", "H 1.203 2.295 -0.371", "H -1.147 0.904 -1.118", "H -0.616 1.965 2.536", "H -2.562 -1.909 -0.064", "H -0.330 -0.780 1.729", "H -0.551 0.045 -2.354"], "saddle 4": ["O 2.283 -0.877 -0.075", "Al 0.635 -0.162 0.227", "O 0.171 -0.803 -1.564", "O 1.135 1.584 -0.637", "N -0.212 -1.806 1.052", "O -1.220 0.627 0.259", "P -2.220 1.139 -0.880", "O -2.236 0.107 -1.973", "O -1.404 2.410 -1.512", "O -3.492 1.612 -0.267", "O -1.313 1.323 2.548", "O 0.944 0.520 1.920", "O 1.760 -3.014 -1.557", "H 2.840 -0.940 0.711", "H 0.511 -1.696 -1.803", "H 1.829 1.515 -1.313", "H 0.381 2.056 -1.059", "H 0.488 -2.505 1.314", "H -0.870 -2.276 0.424", "H -1.423 1.034 1.364", "H -0.767 -0.659 -1.875", "H -1.584 3.245 -1.047", "H -0.290 1.079 2.499", "H -1.376 2.288 2.645", "H 1.647 1.183 1.960", "H 2.137 -2.295 -0.971", "H -0.734 -1.586 1.904", "H 2.381 -3.102 -2.294"]}, "run_times": ["search by a learned potential (OrbMol-v2) plus a model of solvation (28 atoms): 930 s on 32 vCPUs (Intel Xeon).", "convergence of saddles, with the descents to their ends, by B3LYP-D4 in C-PCM water, in PySCF, 10 runs (28 atoms): 361 to 2,630 s each on 8 vCPUs (AMD EPYC, Intel Xeon).", "relaxation of the lowest candidates by B3LYP-D4 in C-PCM water, in PySCF, 6 runs (15 to 28 atoms): 295 to 639 s each on 8 vCPUs (AMD EPYC, Intel Xeon).", "search by a learned potential (OrbMol-v2) plus a model of solvation, 8 runs (11 to 28 atoms): 48 to 2,614 s each on 16 vCPUs (AMD EPYC, Intel Xeon).", "vibrations by B3LYP-D4 in C-PCM water, in PySCF, 10 runs (28 atoms): 562 to 1,008 s each on 32 vCPUs (AMD EPYC, Intel Xeon).", "def2-TZVPD single points in PySCF, in four functionals in SMD water, and in ωB97M-V also in C-PCM and a vacuum, 15 runs (28 atoms): 601 to 911 s each on 8 vCPUs (AMD EPYC, Intel Xeon).", "relaxation of the lowest candidates by B3LYP-D4 in C-PCM water, in PySCF, 5 runs (4 to 17 atoms): 19 to 276 s each on 4 vCPUs (AMD EPYC, Intel Xeon).", "vibrations by B3LYP-D4 in C-PCM water, in PySCF, 3 runs (4 to 11 atoms): 12 to 144 s each on 4 vCPUs (AMD EPYC, Intel Xeon).", "vibrations by B3LYP-D4 in C-PCM water, in PySCF, 3 runs (15 to 17 atoms): 205 to 213 s each on 16 vCPUs (AMD EPYC).", "def2-TZVPD single points in PySCF, in four functionals in SMD water, and in ωB97M-V also in C-PCM and a vacuum, 6 runs (4 to 17 atoms): 14 to 301 s each on 4 vCPUs (AMD EPYC, Intel Xeon).", "search by a learned potential (OrbMol-v2) plus a model of solvation, 2 runs (4 to 8 atoms): 14 to 161 s each on 4 vCPUs (AMD EPYC)."]}